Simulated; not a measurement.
{"formula": "NiPdPtIn", "space_group": "F-43m", "property": "magnetic ground state among collinear orders", "method": {"name": "r²SCAN", "program": "dft", "known_error": "On metals of V to Ni other than oxides and halides in our tests, it told rightly whether a magnet has a net moment or is an antiferromagnet in 82 of 96, made strong magnets' net moments 14% too large on average, and gave moments to 13 of 22 that have no magnetic order. Its competing phases and elements may have used any of our builds. Put on one zero, their energies agreed within 0.13 meV per atom in nine of ten, but about one magnetic run in fifty ended in another state."}, "notes": ["The moments are spins alone, and a site's is that within a sphere whose radius is about 0.4 of its atom's shortest bond.", "The values with spin–orbit coupling rest on a further run, with no atom moved and the spins started along c. All the others leave it out.", "Plain r²SCAN's moments in the antiferromagnetic metals that we tested were about right where the measured ones are large, but 1 to 2 μB too high where those are about 2 μB or less. Plain r²SCAN also gives moments, small or large, to many metals that have no magnetic order."], "caution": "Some of these results are doubtful; see the notes after them.", "structure": {"cell": {"a": 6.242}, "sites": [["Ni", "4a", 0, 0, 0], ["Pd", "4c", 0.25, 0.25, 0.25], ["Pt", "4d", 0.75, 0.75, 0.75], ["In", "4b", 0.5, 0.5, 0.5]], "relaxed_in": "r²SCAN", "starting_structure": "a calculated one from the Alexandria database"}, "values": {"magnetic_order": "antiferromagnetic", "kind_of_order_is_decided_in_this_method": true, "net_moment_μB_per_formula_unit": 0.0, "site_moments_μB": {"Ni": [0.7, -0.7], "Pd": [0.04, -0.04], "Pt": [0.05, -0.05]}, "with_spin_orbit": {"sizes_of_spin_moments_μB": {"Ni": 0.68}}, "without_it_on_the_same_k_points": {"sizes_of_spin_moments_μB": {"Ni": 0.71}}, "list_of_orders": [{"order": "the ground state's order (spins opposed in half of the Ni–Ni pairs at 4.41 Å and all at 6.24 Å)", "energy_meV_per_magnetic_atom": -5.5}, {"order": "parallel spins", "energy_meV_per_magnetic_atom": 0}, {"order": "spins opposed in 2/3 of the Ni–Ni pairs at 4.41 Å and 1/3 at 6.24 Å", "energy_meV_per_magnetic_atom": 5.6}, {"order": "spins opposed in 2/3 of the Ni–Ni pairs at 4.41 Å and none at 6.24 Å", "energy_meV_per_magnetic_atom": 14.2}]}, "ground_state": {"method": "r²SCAN", "program": "dft", "energy_above_hull_meV_per_atom": 108}, "notes_on_the_results": {"notes": ["By their coarse meshes of k-points, the list's energies can be several meV off.", "Spins are opposed in half of the Ni–Ni pairs at 4.41 Å and in all at 6.24 Å. The spins form alternating (111) layers, 3.6 Å apart.", "This is the lowest state found from five collinear starts. The list's distances and energies, per Ni, are from rougher runs with fewer k-points, on the structure relaxed from parallel spins. With the two compared states relaxed and with the full k-points, this state lies 7.8 meV per Ni below parallel spins. The list leaves out the state without moments, which lies at +23.", "In its magnetic order, a distortion shifts atoms by up to 0.01 Å, which is averaged out in the structure that is given."]}}